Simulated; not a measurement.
{"film": "amorphous In–Ga–Zn oxide (In:Ga:Zn = 4:2:3)", "defect": "an oxygen vacancy", "method": "Plane-wave PAW DFT in VASP 6.6.1, with the potentials In_d, Ga_d_GW, Zn, O and H, at 450 eV, in a periodic amorphous cell of about 72 metal atoms, made self-consistent at the one k-point (¼, ¼, ¼). Each run begins with a rough one in PBEsol, which in a charged cell gives a BRMIX warning, as it starts from neutral atoms. Every run is a single point at a structure that r²SCAN relaxed in our DFT code, in a cell that a learned potential had quenched. A defect's structure is a minimum from a search about one site. It needn't be the lowest there, nor its charge the stable one. The cell has one defect for about 100 O, and a uniform background cancels any charge. Its O are matched to the perfect film's by the least movement, which also names any vacant site, and a distance from the defect is from the nearest of that site and its H. r²SCAN and LAK are meta-GGAs, and HSE06 is a screened hybrid. A shift is a core electron's binding energy, as XPS sees it, less its element's mean in the perfect cell. An initial-state shift has no hole, and is that of the depth of r²SCAN's 1s level, for the metals too. A shift with the hole comes from the cost in total energy of taking an electron from one atom's O 1s, In 3d, Ga 2p or Zn 2p shell and out of the cell, while the valence electrons relax, without spin, and the atoms and the other core electrons are held. That cost less the 1s level's depth is set against its mean over eight O, or two atoms of that metal, drawn at random from the perfect cell, and the difference is added to the initial-state shift. A defect's cell is aligned with the perfect one on the levels of the half of the atoms that lie furthest from the defect. The atoms described are any hydroxyl's O, the nearest metal to any H on metal and, where electrons are trapped, the nearby metal or pair of metals whose spheres gain most s electrons in r²SCAN. Beside an H, those must also match the metals that hold the electrons in our DFT code. If that leaves no O or no metal, the most changed one is added, which is that within 4 Å whose 1s level the defect moves most, up or down. In, Ga and Zn count as bonded to O within 2.65, 2.35 and 2.5 Å, and to H within 2.45, 2.2 and 2.25, and H to O within 1.3.", "film's_making": "The film is modelled by 6 cubic, periodic and stoichiometric cells of 168 atoms, with no surface and no hydrogen of their own. A learned potential cooled each from a melt, at 10 K/ps from 1,900 to 700 K, at no pressure. 2 more of this film's cells were dropped for beginning to crystallise. r²SCAN relaxed the cells to zero pressure, though a cube keeps a shear stress of about 1 GPa, and aged them: it put a vacancy (neutral, and +2) or a proton at each O, or a hydride beside each metal atom, relaxed, undid that and relaxed again, and kept any form that was over 0.04 eV lower with no O–O or metal–metal bond. A wider search can still find lower ones. A sputtered or ALD film isn't made so, and its structure may differ.", "known_errors": "An initial-state shift can have the wrong sign beside a defect: in our first 450 or so defects, r²SCAN's hole added 0.4 to 1.0 eV at a hydroxyl, and took 0.3 to 1.0 eV from a metal with trapped electrons, 0.2 ± 0.1 from a hydride's metal and 0.1 ± 0.2 from an O beside a vacancy. Beside a charged defect that was alone, with no free carriers, the shifts would be roughly 0.2 eV higher for each positive charge and lower for each negative one, which can be 100% of them, and that isn't added. The few drawn atoms leave the zero of the shifts with a hole unsure by about 0.04 eV, or 8% of a shift of 0.5 eV. In five defects' cells, a cutoff of 600 eV or four k-points moved r²SCAN's shifts by at most 0.01 eV, or 2% of their mean size. Between gases, such shifts were within about 5% of those of PySCF with all electrons, though each metal had only two or three gases. No larger cell was tried, and no second code has repeated a film.", "lab_check": "Against hydroxyls' measured O 1s shifts in eight crystalline hydroxides and oxyhydroxides, r²SCAN's were 14% (0.16 eV) off on average, mostly too small, which passes our bar of 25%. LAK's and HSE06's were 12% off. In amorphous InGaZnO₄, ZnGa₂O₄ and ZnAl₂O₄, seven separations of O 1s from a metal's line, less the same in that metal's own oxide, were 92% (0.23 eV) off in r²SCAN, which misses that bar, though the sources themselves scatter by 0.1 to 0.3 eV. The shifts of metal–metal bonds in GaSe and InSe had the right sign and were 33% too small, but are too few for a test. No shift at a vacancy or a hydride was checked.", "series": "XPS shifts: oxygen vacancies in amorphous In–Ga–Zn oxide (In:Ga:Zn = 4:2:3)", "cell": {"name": "cell 5, site 95", "atoms_with_no_defect": "In32 Ga16 Zn24 O96", "side_Å": 12.91, "film's_density_g/cm³": 6.04}, "charge": "0", "metals_about_the_vacant_site_in_the_perfect_film": "In2Zn2", "atoms_within_4_Å_of_the_defect_or_described_below,_by_their_numbers_in_this_cell,_xyz_in_Å": "the vacant site: 0.00 0.00 0.00; Zn 70: 1.68 0.67 0.30; In 10: -0.63 0.13 1.80; Zn 60: -0.20 -2.00 -0.47; In 28: -0.65 0.41 -2.29; O 117: 0.44 -2.28 1.41; O 157: 0.04 2.31 -1.47; O 131: -1.96 2.21 0.77; O 79: -1.36 -1.73 -2.13; O 154: -2.69 -0.31 1.55; O 125: 1.34 0.12 -2.86; O 78: 2.92 -0.77 1.13; Ga 47: -0.84 3.29 -0.17; O 74: -2.67 0.93 -1.91; O 112: -1.79 -2.95 0.35; O 156: 0.42 1.44 3.14; O 98: 3.18 1.12 -0.98; In 17: -3.48 0.85 -0.01; O 108: 0.98 -3.22 -1.36; O 133: 2.66 1.95 1.59; Ga 34: 2.20 -2.27 1.92; O 114: -0.73 -0.93 3.80", "about_this_form": ["In r²SCAN this form's highest filled level lies 0.3 to 0.7 eV under the conduction edge. "], "atoms": [{"line": "O 1s of atom 117", "is": "the most changed O within 4 Å", "neighbours_(and_how_many_O_each_metal_has)": "Ga at 1.83 Å (4 O), Zn at 2.00 Å (4 O), In at 2.11 Å (5 O)", "from_the_defect_Å": 2.72, "in_the_perfect_film": "Ga at 1.80 Å (4 O), Zn at 2.02 Å (5 O), In at 2.05 Å (5 O)", "moved_from_there_Å": 0.15, "initial-state_shift_in_r²SCAN_eV": -0.15, "of_which_the_change_from_the_perfect_film_eV": 0.52, "shift_with_the_hole_eV": {"r²SCAN": -0.34, "LAK": -0.39, "HSE06": -0.38}}, {"line": "In 3d of atom 10", "is": "a metal with a share of the trapped electrons", "neighbours": "O at 2.12, 2.15 and 2.26 Å; nearest metal Zn at 2.80 Å", "from_the_defect_Å": 1.91, "in_the_perfect_film": "O at 2.06, 2.09, 2.18, 2.22, 2.43 and 2.44 Å; nearest metal Zn at 3.24 Å", "moved_from_there_Å": 0.37, "s_electrons_gained_in_r²SCAN": 0.11, "initial-state_shift_in_r²SCAN_eV": 0.35, "of_which_the_change_from_the_perfect_film_eV": 0.27, "shift_with_the_hole_eV": {"r²SCAN": -0.33, "LAK": -0.32, "HSE06": -0.39}}], "other_atoms_within_4_Å": {"columns": "the atom (and its neighbours), its distance from the defect in Å, its initial-state shift in r²SCAN, and the change in that from the perfect film, in eV", "rows": ["Zn 70 (3 O, was 4 O) 1.83 0.69 0.59", "Zn 60 (4 O, was 5 O) 2.06 0.08 0.94", "In 28 (5 O, was 6 O) 2.41 0.23 0.36", "O 157 (InGaZn) 2.74 0.12 0.32", "O 131 (InGa2, was In2Ga2) 3.05 -0.09 -0.20", "O 79 (In3Zn) 3.06 -0.18 0.36", "O 154 (In2Zn) 3.12 -0.03 0.11", "O 125 (InGaZn) 3.16 -0.25 0.17", "O 78 (InGaZn2) 3.23 0.11 0.01", "Ga 47 (4 O) 3.40 -0.06 -0.02", "O 74 (In3) 3.41 -0.08 0.09", "O 112 (In2Zn2) 3.47 -0.35 0.18", "O 156 (In3Zn) 3.48 -0.40 -0.22", "O 98 (InGaZn2) 3.51 -0.01 0.01", "In 17 (5 O) 3.58 0.16 0.04", "O 108 (GaZn2) 3.63 -0.36 0.15", "O 133 (In2Zn2) 3.66 -0.19 -0.03", "Ga 34 (4 O) 3.69 -0.47 0.15", "O 114 (In2Ga) 3.98 -0.60 -0.10"]}, "initial-state_shifts_in_r²SCAN_of_the_cell's_95_O": {"mean_change_from_the_perfect_film_of_the_14_within_4_Å_eV": 0.1, "greatest_eV": {"here": 1.43, "at_the_same_sites_in_the_perfect_film": 1.41}, "number_over_+0.8_eV": {"here": 1, "at_the_same_sites_in_the_perfect_film": 3}}, "mean_seconds_for_one_hole_on_16_vCPUs,_with_the_last_two_starting_from_r²SCAN's_orbitals": {"the start in PBEsol": 309, "r²SCAN": 472, "LAK": 699, "HSE06": 3151}, "run_times": ["r²SCAN ground state, with core levels and field gradients, in VASP, 2 runs (167 to 168 atoms): 657 to 1,546 s each on 16 vCPUs (AMD EPYC, Intel Xeon).", "single points with a core hole in r²SCAN, then LAK, then HSE06, in VASP, 2 runs (167 atoms): 3,454 to 5,810 s each on 16 vCPUs (AMD EPYC, Intel Xeon).", "LAK ground state, with core levels and field gradients, in VASP (167 atoms): 751 s on 16 vCPUs (AMD EPYC).", "HSE06 ground state, with core levels and field gradients, in VASP (167 atoms): 2,632 s on 16 vCPUs (Intel Xeon)."]}